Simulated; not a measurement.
{"formula": "NbCrMn", "space_group": "Imma", "property": "magnetic moments under pressure", "method": {"name": "r²SCAN, from cells of slightly less and more volume with the shape and atoms relaxed, at 0 K", "program": "dft", "known_error": "In our tests of r²SCAN on three strongly magnetic metals, the net moment's fall with pressure was within 12% of the measured one in two of them, but three times too small in YFe₂, and in 29 crystals whose d ln m/d ln V was 1 or more, another meta-GGA found no magnetic order in half, and typically differed by a factor of two in the rest."}, "notes": ["The remaining notes are on the crystal's structure and ground state.", "r²SCAN puts the magnetic metals Cr, Fe and Co too low in energy beside many of their compounds, so one that has been made can seem unstable, most of all where that element is among its competing phases.", "r²SCAN can give a metal moments that are too large, or that the real one lacks, and can choose the wrong order."], "caution": "The crystal's structure or ground state is in some doubt; see the notes after the results.", "structure": {"cell": {"a": 4.832, "b": 5.021, "c": 6.887}, "sites": [["Nb", "4e", 0, 0.25, 0.6252], ["Cr", "4c", 0.25, 0.25, 0.25], ["Mn", "4a", 0, 0, 0]], "relaxed_in": "r²SCAN", "starting_structure": "a calculated one from the Alexandria database"}, "values": {"log_moment_slope_with_log_volume": null, "hydrostatic_bulk_modulus_GPa": null}, "ground_state": {"method": "r²SCAN", "program": "dft", "energy_above_hull_meV_per_atom": 92, "magnetic_order": "antiferromagnetic"}, "notes_on_the_results": {"notes": ["Under pressure the cell has a strain that costs next to nothing, so no slope is given.", "The remaining notes are on the crystal's structure and ground state.", "In its magnetic order, a distortion strains the crystal by up to 0.6%, which is averaged out in the structure that is given."]}, "run_times": {"this_property": ["r²SCAN relaxation in a fixed cell, 5 runs (12 atoms, 500 k-points, spin-polarised): from 92 s (3 steps) to 5.2 min (9 steps) on 16 vCPUs (AMD EPYC), summing to 17 min."]}}